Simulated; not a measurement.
{"formula": "Mg8Ag2Au", "space_group": "C2/m", "property": "optical response and colour of a metal", "method": {"name": "r²SCAN", "program": "dft", "known_error": "In our tests on 21 metals, its reflectance near 633 nm missed the measured one by 4 percentage points in the median, but by 19 to 28 in copper, TiN and AuAl₂, and in an earlier test by 38 in VN."}, "notes": ["The spectrum is that of independent particles, without local fields or spin–orbit coupling. The free electrons' damping isn't calculated, but taken as 0.1 eV. The transitions between bands are smeared by 0.1 eV, and their lifetimes, which would smooth peaks and dips, are left out.", "A reflectance is a flat surface's at normal incidence, and the colour is that of its mirror reflection in daylight. They and ε are means over polarisations. The film is free-standing and has that mean ε, and the sunlight is AM1.5G. The sphere is far smaller than the wavelength, and a value for a range is a mean over photon energy.", "The lowest plasmon is taken as the first energy at which ε₁ rises through zero with an ε₂ under 2, or under 5 if that zero is sharp. The strongest peak of energy loss can lie far higher. Over 8 eV ε₁ often grazes zero, so the plasmon can be many eV wide, and another zero could have counted. Its energy hasn't been tested against measurement."], "structure": {"cell": {"a": 15.354, "b": 4.683, "c": 6.669, "beta": 113.41}, "sites": [["Mg", "4i", 0.1097, 0, 0.4343], ["Mg", "4i", 0.1637, 0, 0.9266], ["Mg", "4i", 0.3165, 0, 0.7522], ["Mg", "4i", 0.4807, 0, 0.2323], ["Ag", "4i", 0.3185, 0, 0.329], ["Au", "2a", 0, 0, 0]], "relaxed_in": "r²SCAN", "starting_structure": "a calculated one from the Alexandria database"}, "values": {"unscreened_plasma_energy_of_free_electrons_eV": 6.31, "least_unscreened_plasma_energy_over_polarisations_eV": 5.52, "polarisation_of_plasmon_and_onset": "in the direction in which the crystal conducts best", "lowest_plasmon_eV": 9.81, "interband_onset_eV": null, "reflectance_percent": {"450 nm": 78, "550 nm": 80, "633 nm": 80, "650 nm": 79}, "permittivity_at_633_nm": {"ε1": -25, "ε2": 21}, "interband_ε2": {"0.5 eV": 111, "0.75 eV": 51, "1 eV": 27, "1.25 eV": 23, "1.5 eV": 29, "2 eV": 18, "3 eV": 6.0, "5 eV": 1.4}, "plasmonic_quality_−ε1/ε2_at_633_nm": 1.2, "colour_CIELAB": {"L*": 92, "a*": 0, "b*": 2, "C*": 2}, "sunlight_absorbed_by_an_opaque_piece_percent": 20, "daylight_through_a_10_nm_film_percent": 22, "width_of_hyperbolic_range_eV": 0.0, "absorption_of_a_small_sphere_in_water_um2_per_um3": {"400 to 700 nm": 10, "700 to 1350 nm": 3.2}, "mean_interband_ε2_from_800_to_2500_nm": 41}, "ground_state": {"method": "r²SCAN", "program": "dft", "energy_above_hull_meV_per_atom": 36, "magnetic_order": "none"}, "notes_on_the_results": {"notes": ["The free electrons' plasma energy is 6.31 eV (6.8 at 3° from c, 6.5 along b and 5.5 nearly perpendicular to the bc plane). The plasmon is given for light polarised in the direction in which the crystal conducts best. With the transitions between bands, the lowest plasmon lies at 9.81 eV, where that polarisation's ε₁ rises through zero and ε₂, with the free electrons' part, is 0.80.", "Up to 8 eV, the mean ε₂ of the transitions between bands has a local peak of 33 at 1.6 eV. For light polarised in the direction in which the crystal conducts best, the ε₂ of the transitions between bands is already over 1 at 0.3 eV, the lowest energy that is looked at, so no onset is given. A clear window, in which it stays under 1 just above the plasmon, is looked for only where the plasmon lies under 5 eV.", "At 633 nm, depending on the polarisation, the reflectance runs from 77 to 82%, a contrast of 6 points by the unrounded values.", "Between 0.5 and 5 eV, a small sphere of it in water absorbs with its most prominent peak at 4.86 eV, where its cross-section for each volume is 365 μm² per μm³ and ε is −3.3 + 1.3i. The sphere's plasmon needs ε₁ near −3.5 and a small ε₂."]}, "run_times": {"this_property": ["r²SCAN single point with independent-particle optics (11 atoms, 315 k-points, 134 bands, k·p interpolation between the k-points): 51 s on 16 vCPUs (AMD EPYC)."]}}